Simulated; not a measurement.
{"formula": "RbCd(CO3)F", "space_group": "P-6m2", "property": "Seebeck coefficient against doping and temperature", "of": {"carriers": "holes"}, "method": {"name": "Boltzmann equation at a constant relaxation time, on HSE06's bands with spin–orbit coupling, as our own script fitted them to its levels and r²SCAN's", "program": "The DFT code and BoltzTraP2 26.3.1", "known_error": "In our only tests with gaps over 1 eV in r²SCAN, on three oxides and TiCoSb, whose gaps reach 2.2 eV, it fell short of all 14 measured coefficients, typically by a third."}, "notes": ["BoltzTraP2 interpolated the bands from 98 k-points that symmetry leaves distinct, and misses further points near the edges by about 1 meV.", "Each mass is that of one parabolic band with as many holes and the same conductivity or Seebeck coefficient.", "While one sign of carrier conducts, the coefficient depends on how the relaxation time changes with energy, and not on its length. The second set of values has scattering in proportion to the density of states, which in doped crystals missed measurements by more, nearly always falling short, and sometimes had the wrong sign.", "Doping only moves the Fermi level in the static crystal's bands, which is crude at 10²¹ per cm³. Phonon drag and polarons are left out, and whether the crystal can be so doped or so heated isn't calculated.", "The remaining notes are on the crystal's structure and ground state.", "The gap of an oxide of Zn, Cd, In or tetravalent Sn in r²SCAN is often half the real one."], "caution": "Some of these results are doubtful; see the notes after them.", "values": {"net_doping_per_cm3": [1e+18, 1e+19, 1e+20, 1e+21], "seebeck_coefficient_microvolt_per_K": {"300 K": [774, 576, 378, 191], "600 K": [858, 660, 461, 266], "900 K": [877, 678, 480, 280]}, "seebeck_coefficient_with_scattering_by_density_of_states_microvolt_per_K": {"300 K": [738, 540, 343, 156], "600 K": [853, 655, 457, 268], "900 K": [893, 695, 497, 300]}, "seebeck_coefficient_by_axis_microvolt_per_K": {"a": {"300 K": [774, 576, 378, 191], "600 K": [858, 660, 461, 266], "900 K": [877, 678, 480, 280]}, "c": {"300 K": [687, 489, 294, 132], "600 K": [852, 654, 458, 280], "900 K": [950, 752, 555, 364]}}, "conductivity_over_relaxation_time_1e18_per_ohm_m_s": {"300 K": [0.004, 0.04, 0.39, 3.7], "600 K": [0.0036, 0.036, 0.36, 3.5], "900 K": [0.0033, 0.033, 0.33, 3.3]}, "conductivity_over_relaxation_time_by_axis_1e18_per_ohm_m_s": {"a": {"300 K": [0.0059, 0.059, 0.59, 5.6], "600 K": [0.0054, 0.054, 0.54, 5.3], "900 K": [0.005, 0.05, 0.5, 4.9]}, "c": {"300 K": [2.8e-06, 2.8e-05, 0.00027, 0.0017], "600 K": [1.6e-06, 1.6e-05, 0.00016, 0.0015], "900 K": [1.8e-06, 1.8e-05, 0.00018, 0.0018]}}, "fermi_level_below_the_valence_band_top_eV": {"300 K": [-0.18, -0.12, -0.06, 0.01], "600 K": [-0.4, -0.28, -0.16, -0.04], "900 K": [-0.64, -0.46, -0.28, -0.1]}, "conductivity_mass_in_electron_masses": {"300 K": [7.1, 7.1, 7.2, 7.6], "600 K": [7.9, 7.9, 7.9, 8.0], "900 K": [8.5, 8.5, 8.5, 8.6]}, "seebeck_mass_in_electron_masses": {"300 K": [8.8, 8.8, 8.8, 8.9], "600 K": [8.4, 8.4, 8.4, 8.3], "900 K": [6.5, 6.5, 6.5, 6.2]}, "highest_power_factor_over_relaxation_time_1e10_W_per_m_K2_s": {"300 K": 14, "600 K": 25, "900 K": 26}, "doping_at_that_power_factor_per_cm3": {"300 K": 1e+21, "600 K": 1e+21, "900 K": 1e+21}, "seebeck_coefficient_at_that_power_factor_microvolt_per_K": {"300 K": 191, "600 K": 266, "900 K": 280}, "gap_of_these_bands_eV": 3.58}, "structure": {"cell": {"a": 5.086, "c": 4.561}, "sites": [["Rb", "1a", 0, 0, 0], ["Cd", "1d", "1/3", "2/3", 0.5], ["C", "1f", "2/3", "1/3", 0.5], ["O", "3k", 0.8122, 0.1878, 0.5], ["F", "1c", "1/3", "2/3", 0]], "relaxed_in": "r²SCAN", "starting_structure": "a calculated one from the Materials Cloud three-dimensional crystals database, as copied in the data set Massive Atomic Diversity"}, "ground_state": {"method": "r²SCAN", "program": "dft", "energy_above_hull_meV_per_atom": 43, "magnetic_order": "none"}, "notes_on_the_results": {"notes": ["The holes are so heavy that they may hop rather than move in bands, which the calculation assumes.", "The bands are r²SCAN's, corrected by a fit to HSE06's own levels at 59 k-points. Near the edges the fit misses a point that is left out of it by about 1 meV, on average.", "The bands have a gap of 3.58 eV, against a gap of 2.43 eV in r²SCAN with spin–orbit coupling.", "Within 0.3 eV of their top, the valence bands have maxima at A (one valley). Valleys with a barrier of under 15 meV between them count as one.", "The values without an axis are for grains of all orientations side by side. It can conduct under 5% as well along c as it does at best, so the coefficient there is of little use.", "The highest power factor is sought among the dopings of 10¹⁷ to 10²¹ per cm³ that give the coefficient the carriers' own sign, and leave the Fermi level within 0.5 eV of the gap. At 300, 600 and 900 K it is still rising at one of those limits.", "The remaining notes are on the crystal's structure and ground state.", "The crystal lies 43 meV per atom above another structure of this formula, a measured one (COD 4003214) in space group P-6c2."]}, "run_times": {"this_property": ["r²SCAN+SOC single point with band energies, 2 runs (7 atoms, 5×5×5 k-mesh): 11 s (bands at 67 k-points) and 12 s (bands at 50 k-points) on 16 vCPUs (Intel Xeon).", "r²SCAN+SOC single point with band energies, 2 runs (7 atoms, 5×5×5 k-mesh): 18 s (bands at 13 k-points) and 22 s (bands at 12 k-points) on 4 vCPUs (Intel Xeon).", "Gaussian-process model of a hybrid's correction to the bands, 3 runs: 1 s each on 4 vCPUs (AMD EPYC), summing to 3 s.", "HSE06+SOC single point with band energies, 2 runs (7 atoms, 4×4×4 k-mesh, light settings): 48 s (bands at 20 k-points) and 2.3 min (bands at 27 k-points) on 16 vCPUs.", "BoltzTraP2, band interpolation and Boltzmann transport (7 atoms, 6 bands, 98 irreducible k-points): 6 s on 4 vCPUs (AMD EPYC).", "BoltzTraP2, band interpolation and search for valleys (7 atoms, 6 bands, 98 irreducible k-points): 3 s on 4 vCPUs (AMD EPYC).", "Together these used 59 vCPU-minutes."]}}